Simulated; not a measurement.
{"formula": "FePt", "space_group": "P4/mmm", "property": "sound speeds, the Debye temperature, and rough estimates of the thermal conductivity", "method": {"name": "Christoffel's equation for sound, starting from the crystal as relaxed in vdW-DF3-opt2", "program": "VASP 6.6.1", "run_in": "vdW-DF3-opt2", "by_quantity": ["Debye temperature, longitudinal speed of sound, transverse speed of sound: vdW-DF3-opt2, from the elastic constants"], "in_general": "The elastic constants, from strained cells in the ground state's own method, give the speeds and the Debye temperature. Cahill's model gives the conductivity of a glass, and Slack's formula a rough one for the crystal, with no scattering calculated and the anharmonicity guessed from Poisson's ratio. In our test on 51 measured crystals, with r²SCAN's elastic constants, Slack's was typically off by a factor of 2.6, either way. The ground state's own program gives the stresses. Our own scripts fit the elastic constants to them, and apply the published formulas."}, "values": {"longitudinal_sound_speed_of_a_polycrystal_in_km/s": 4.82, "shear_sound_speed_of_a_polycrystal_in_km/s": 2.62, "Debye_mean_of_the_sound_speeds_in_km/s": 2.9, "highest_sound_speed_in_any_direction_in_km/s": 5.09, "lowest_sound_speed_in_any_direction_in_km/s": 2.1, "acoustic_impedance_of_a_polycrystal_in_MRayl": 73.7, "Debye_temperature_from_the_elastic_constants_in_K": 362, "least_lattice_thermal_conductivity_at_300_K_by_Cahill's_model_in_W/(m_K)": 0.89, "lattice_thermal_conductivity_at_300_K_by_Slack's_formula_in_W/(m_K)": null}, "structure": {"cell": {"a": 2.734, "c": 3.648}, "sites": [["Fe", "1a", 0, 0, 0], ["Pt", "1d", 0.5, 0.5, 0.5]], "relaxed_in": "vdW-DF3-opt2", "starting_structure": "a measured one from the Crystallography Open Database"}, "notes_on_the_results": {"notes": ["Sound, from the elastic constants by VASP's vdW-DF3-opt2: in a polycrystal 4.82 km/s lengthwise and 2.62 in shear, from a bulk modulus of 215 GPa, a shear modulus of 105 GPa and a density of 15.28 g/cm³. Its acoustic impedance is 73.7 MRayl.", "The three waves' speeds in km/s are 5.02, 2.93 and 2.10 along a; 4.56, 2.93 and 2.93 along c. Over all directions they range from 2.10 to 5.09.", "Debye temperature: 362 K, from a mean speed of 2.90 km/s, which is over the single crystal's directions and weights the slowest waves most.", "Cahill's model gives 0.89 W/(m K) at 300 K for the conductivity that its lattice would have as a glass, which is roughly the least that it could have.", "In vdW-DF3-opt2 it is a metal, whose electrons carry and scatter heat, so Slack's estimate is left out."]}, "run_times": {"this_calculation": ["The learned potential PET-OMat, finite-difference Hessian to precondition DFT's relaxation, 5 runs (4 atoms): 1 s each on 4 vCPUs (AMD EPYC), summing to 5 s.", "VASP, vdW-DF3-opt2 relaxation in a fixed cell for the elastic constants, 5 runs (4 atoms, 7,290 k-points, spin-polarised, 1 step): 8.5 to 56 min each on 16 vCPUs, summing to 2.5 h.", "Together these used 41 vCPU-hours."]}}